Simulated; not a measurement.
{"formula": "SiTe2", "space_group": "P-3m1", "property": "relaxed structure and formation energy", "method": {"name": "r²SCAN+rVV10", "program": "dft", "known_error": "On layered crystals in our tests, it missed measured formation enthalpies by 0.08 eV per atom and volumes by 1.9% on average. Its competing phases and elements may have used any of our builds. Put on one zero, their energies agreed within 0.13 meV per atom in nine of ten, but about one magnetic run in fifty ended in another state."}, "notes": ["A learned potential took the relaxation's first steps, and DFT finished it. No distortion of lower symmetry was looked for, except any that an order of spins or orbitals brings, so the crystal may be unstable against one.", "The values with spin–orbit coupling rest on a further run, with no atom moved. All the others leave it out.", "The hull is built from a list of measured and predicted phases of these elements, in the same method. Most of those were relaxed by a learned potential and then loosely by DFT, which in a few left the potential's cell as it was.", "The states at the Fermi level are averaged over about 0.1 eV.", "The formation energy is relative to diamond Si and trigonal Te.", "A real form can lie above another if it is made at high pressure or temperature. DFT can also misrank two forms, as r²SCAN puts rutile above anatase, and hcp Co above bcc."], "structure": {"cell": {"a": 3.788, "c": 6.74}, "sites": [["Si", "1a", 0, 0, 0], ["Te", "2d", "1/3", "2/3", 0.2386]], "relaxed_in": "r²SCAN+rVV10", "before_relaxation": {"source": "a calculated one from the Materials Project", "space_group": "P-3m1", "cell": {"a": 3.8, "c": 7.079}, "sites": [["Si", "1a", 0, 0, 0], ["Te", "2d", "1/3", "2/3", 0.2266]]}}, "values": {"formation_energy_eV_per_atom": 0.039, "energy_above_hull_meV_per_atom": 121, "cohesive_energy_eV_per_atom": 3.24, "band_gap_eV": 0.0, "states_at_fermi_level_per_eV_per_atom": 0.49, "unenhanced_sommerfeld_coefficient_mJ_per_K2_per_mol_of_atoms": 1.15, "density_g_per_cm3": 5.62, "volume_Å3_per_atom": 27.91, "magnetic_order": "none", "formation_energy_with_spin_orbit_eV_per_atom": 0.038, "band_gap_with_spin_orbit_eV": 0.0, "states_at_fermi_level_with_spin_orbit_per_eV_per_atom": 0.43, "dimensions_of_bonding": 2, "is_polar": false, "nearest_neighbours_Å": {"Si–Te": 2.71}, "neighbours": {"Si": "6 Te at 2.71 Å [SiTe₆ octahedron]", "Te": "3 Si at 2.71 Å"}, "shortest_distances_of_other_pairs_Å": {"Si–Si": 3.79}, "lowest_mixture_of_other_formulas": [{"formula": "Si2Te3", "space_group": "P1", "share_of_atoms": 0.833, "formation_energy_eV_per_atom": -0.097, "structure_is_from": "our own calculations"}, {"formula": "Te", "share_of_atoms": 0.167}], "energy_above_that_mixture_meV_per_atom": 120}, "measured": ["Measured on SiTe2 (phase not stated): density 4.39 g/cm³.", "Measured on SiTe2 (CdI2 type, P-3m1): density 4.39 g/cm³ (pycnometry)."], "notes_on_the_results": {"notes": ["Through its 6 Te, Si shares edges with 6 Si.", "The strongest bonds, judged by their lengths, form layers, and the shortest contact between those is Te–Te at 4.15 Å.", "The crystal lies 121 meV per atom above another structure of this formula, one built by analogy with a form of SiS₂, in space group P2_1/c, whose strongest bonds, judged by their lengths, form a three-dimensional network. That structure has a formation energy of −0.082 eV per atom and 32.6 Å³ per atom, and is listed with 36 atoms in its primitive cell. On its own mesh of k-points, that structure's gap is 1.0 eV in r²SCAN+rVV10.", "The relaxed crystal is itself among the listed phases, one from the Materials Project, and the Materials Project or the COD lists a sample in its space group.", "No moments survive from a start with parallel spins."]}, "run_times": {"relaxation_and_ground_state": ["r²SCAN+rVV10 single point, 3 runs (3 atoms): from 4 s (450 k-points, light settings) to 6 s (450 k-points, spin-polarised, light settings) on 4 vCPUs (AMD EPYC), summing to 16 s.", "r²SCAN+rVV10 relaxation (3 atoms, 576 k-points, 7 steps): 13 s on 4 vCPUs (AMD EPYC).", "r²SCAN+rVV10 relaxation (3 atoms, 3,000 k-points, 6 steps): 10 s on 16 vCPUs (AMD EPYC).", "r²SCAN+rVV10 single point with band energies (3 atoms, 648 k-points, bands at 320 k-points): 11 s on 4 vCPUs (AMD EPYC).", "r²SCAN+rVV10 single point with density of states (3 atoms, 1,944 k-points): 11 s on 4 vCPUs (AMD EPYC).", "r²SCAN+rVV10+SOC single point with density of states (3 atoms, 1,944 k-points): 13 s on 16 vCPUs (AMD EPYC).", "Together these used 9.5 vCPU-minutes."]}}